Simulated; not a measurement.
{"formula": "Sr3Ni2Sn4", "space_group": "C2/m", "property": "optical response and colour of a metal", "method": {"name": "r²SCAN", "program": "dft", "known_error": "In our tests on 21 metals, its reflectance near 633 nm missed the measured one by 4 percentage points in the median, but by 19 to 28 in copper, TiN and AuAl₂, and in an earlier test by 38 in VN."}, "notes": ["The spectrum is that of independent particles, without local fields or spin–orbit coupling. The free electrons' damping isn't calculated, but taken as 0.1 eV. The transitions between bands are smeared by 0.1 eV, and their lifetimes, which would smooth peaks and dips, are left out.", "A reflectance is a flat surface's at normal incidence, and the colour is that of its mirror reflection in daylight. They and ε are means over polarisations. The film is free-standing and has that mean ε, and the sunlight is AM1.5G. The sphere is far smaller than the wavelength, and a value for a range is a mean over photon energy. The dip is the lowest clear local minimum from 390 to 750 nm, and its place is only rough.", "The lowest plasmon is taken as the first energy at which ε₁ rises through zero with an ε₂ under 2, or under 5 if that zero is sharp. The strongest peak of energy loss can lie far higher. Over 8 eV ε₁ often grazes zero, so the plasmon can be many eV wide, and another zero could have counted. Its energy hasn't been tested against measurement."], "values": {"unscreened_plasma_energy_of_free_electrons_eV": 2.97, "least_unscreened_plasma_energy_over_polarisations_eV": 2.06, "polarisation_of_plasmon_and_onset": "in the direction in which the crystal conducts best", "lowest_plasmon_eV": 11.88, "interband_onset_eV": null, "reflectance_percent": {"450 nm": 48, "550 nm": 43, "633 nm": 45, "650 nm": 45}, "permittivity_at_633_nm": {"ε1": 1.9, "ε2": 13}, "dip_in_reflectance": {"wavelength_nm": 520, "reflectance_percent": 42}, "interband_ε2": {"0.5 eV": 38, "0.75 eV": 27, "1 eV": 24, "1.25 eV": 21, "1.5 eV": 16, "2 eV": 13, "3 eV": 11, "5 eV": 6.0}, "colour_CIELAB": {"L*": 72, "a*": 3, "b*": -4, "C*": 5}, "sunlight_absorbed_by_an_opaque_piece_percent": 50, "daylight_through_a_10_nm_film_percent": 33, "width_of_hyperbolic_range_eV": 0.0, "absorption_of_a_small_sphere_in_water_um2_per_um3": {"400 to 700 nm": 18, "700 to 1350 nm": 7.1}, "mean_interband_ε2_from_800_to_2500_nm": 24}, "structure": {"cell": {"a": 11.754, "b": 4.661, "c": 8.998, "beta": 104.87}, "sites": [["Sr", "2a", 0, 0, 0], ["Sr", "4i", 0.3912, 0, 0.3107], ["Ni", "4i", 0.3136, 0, 0.6464], ["Sn", "4i", 0.1245, 0, 0.4138], ["Sn", "4i", 0.2838, 0, 0.9145]], "relaxed_in": "r²SCAN", "starting_structure": "a calculated one from the Alexandria database"}, "ground_state": {"method": "r²SCAN", "program": "dft", "energy_above_hull_meV_per_atom": 55, "magnetic_order": "none"}, "notes_on_the_results": {"notes": ["The free electrons' plasma energy is 2.97 eV (3.6 along b, 3.0 at 31° from a and 2.1 at 46° from c). The plasmon is given for light polarised in the direction in which the crystal conducts best. That polarisation's ε₁ first rises through zero at 1.70 eV, but with an ε₂ of 12 that is too damped to count as a plasmon. The lowest zero that is sharp, or has little loss, is the plasmon at 11.88 eV.", "For light polarised in the direction in which the crystal conducts best, the ε₂ of the transitions between bands is already over 1 at 0.3 eV, the lowest energy that is looked at, so no onset is given. A clear window, in which it stays under 1 just above the plasmon, is looked for only where the plasmon lies under 5 eV.", "At 633 nm, by axis, ε is −0.26 + 12i at 21° from c, 2.2 + 14i at 36° from a and 3.7 + 14i along b. Depending on the polarisation, the reflectance runs from 42 to 49%, a contrast of 7 points.", "The absorption of a small sphere of it in water has no strong, clear peak between 0.5 and 5 eV, but rises to 82 μm² per μm³ by 5 eV. The sphere's plasmon needs ε₁ near −3.5 and a small ε₂.", "From 2.54 eV to 4.42 eV, ε₁ is negative for one polarisation and positive for another, and that is the widest of several such stretches. But to count as hyperbolic it has to be larger in size than ε₂ in both, and no such range is 0.05 eV wide. Within that stretch it comes nearest at 3.69 eV, where ε is −2.6 + 7.9i along b and 3.3 + 9.8i at 34° from a."]}, "run_times": {"this_property": ["r²SCAN single point with independent-particle optics (9 atoms, 240 k-points, 120-point k-mesh for the optics, 153 bands, k·p interpolation between the k-points): 2.5 min on 4 vCPUs (AMD EPYC)."]}}